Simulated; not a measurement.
{"formula": "Sc4SeS2", "space_group": "R-3m", "property": "plasma frequency and Fermi velocity", "method": {"name": "r²SCAN", "program": "The DFT code and BoltzTraP2 26.3.1", "known_error": "In our tests on 28 metals, its plasma frequencies missed the measured ones by 13% in the median and were mostly too high, most of all in the magnets Fe and FeSn, at 1.7 and 2.6 times the measured."}, "notes": ["BoltzTraP2 interpolated the bands from 170 irreducible k-points. The sums over the Fermi surface are at 300 K, without spin–orbit coupling. The plasma frequency is Drude's, unscreened. All electrons are taken to have one mean free path λ, which isn't calculated. Correlations that make electrons heavier are left out."], "values": {"plasma_frequency_eV": 1.5, "rms_fermi_velocity_1e5_m_per_s": 1.95, "resistivity_times_mean_free_path_1e-16_ohm_m2": 46.8, "lowest_plasma_frequency_eV": 1.15, "highest_plasma_frequency_eV": 1.65, "resistivity_times_mean_free_path_along_best_axis_1e-16_ohm_m2": 39.3, "resistivity_times_mean_free_path_along_worst_axis_1e-16_ohm_m2": 75.5}, "structure": {"cell": {"a": 3.664, "c": 35.756}, "sites": [["Sc", "6c", 0, 0, 0.1302], ["Sc", "6c", 0, 0, 0.2841], ["Se", "3a", 0, 0, 0], ["S", "6c", 0, 0, 0.4223]], "relaxed_in": "r²SCAN", "starting_structure": "a calculated one from the Alexandria database"}, "ground_state": {"method": "r²SCAN", "program": "dft", "energy_above_hull_meV_per_atom": 33, "magnetic_order": "none"}, "notes_on_the_results": {"notes": ["The plasma frequency is 1.65 eV in the ab plane and 1.15 along c, with a root mean square of 1.50.", "The resistivity times λ is 39.3 × 10⁻¹⁶ Ω m² in the ab plane and 75.5 along c, with a harmonic mean of 46.8."]}, "run_times": {"this_property": ["r²SCAN single point with band energies, 2 runs (7 atoms, 432 k-points): 12 s (bands at 72 k-points) and 13 s (bands at 170 k-points) on 4 vCPUs (AMD EPYC).", "r²SCAN single point with band energies (7 atoms, 432 k-points, bands at 320 k-points): 11 s on 16 vCPUs (AMD EPYC).", "BoltzTraP2, band interpolation and Boltzmann transport, 2 runs (7 atoms): 3 s (5 bands, 72 irreducible k-points) and 3 s (6 bands, 170 irreducible k-points) on 4 vCPUs (AMD EPYC).", "Together these used 5.0 vCPU-minutes."]}}